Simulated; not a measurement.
{"material": "amorphous SiO₂/largely crystalline HfO₂ with an oxide layer of 50% Ce and 50% Ga", "family": "dipole layers between amorphous silica and largely crystalline hafnia", "design": {"dopant": "Ce", "codopant": "Ga", "share": 50}, "added_cations_1e14_per_cm2": {"Ce": 3.63, "Ga": 3.63}, "method": "Learned potentials made this structure. NEP89 quenched the two films, and PET-MAD relaxed them, and then, with every mass set to 25 u, melted the middle of the stack at 5000 K, held it at 3200 K for 4.5 ps, cooled it to 1400 K in 9 ps and then to 100 K, and relaxed it. r²SCAN at 500 eV (PAW, Γ point, dipole correction) then relaxed it for up to 12 steps, towards 0.12 eV/Å. Atoms tagged 0 stayed where the potentials put them, and those tagged 2 moved as one body. The undoped stacks' and crystalline oxides' values were calculated beforehand in the DFT code, with the same PAW files. A threshold shift is the vacuum step of a blank, which is the same stack with a layer of HfO₂, less this stack's.", "check_against_measurements": "This method missed its check: for six elements, differences between mean shifts were 0.32 V off, where 0.25 was allowed and predicting no change gives 0.44. That supports a large change's direction, and not its size. The other quantities are unchecked. No measured shift was compared for Ce. No measured shift was compared for Ga.", "limits": "There is no silicon channel, gate metal or fixed charge, and the layer was put at the interface by hand. The potentials have no explicit long-range electrostatics. PET-MAD's energies favour large dipoles more than r²SCAN's do, so it probably exaggerates differences between layers. The slab's free faces can set its gap. The melt's height is fixed by an assumed volume for each oxide, which the added thickness mostly repeats.", "note": "This is one small glass. Its step scatters from glass to glass by 0.6 to 1.2 V, depending on the layer, so only the mean of many is a prediction. A state's shares are as the DFT code divides it among the atoms, and another division would give other shares.", "zero_of_the_shifts": "The blank only adds HfO₂ to HfO₂, which should shift nothing, yet its vacuum step lies 0.26 ± 0.05 V from that of the stack with no layer, for an unknown cause. So the zero of these shifts is unsure by about that much, and those from the blank were mostly more negative than the measured ones. This layer's mean shift is negative from the blank and positive from the stack with no layer, so the calculation doesn't show which way it moves a threshold.", "threshold_shift_of_all_cells_V": {"mean": -0.253, "standard_error": 0.059, "cells": 126, "mean_from_the_stack_with_no_layer": 0.024}, "r2SCAN": {"vacuum_step_hafnia_less_silica_eV": -0.951, "slab_gap_eV": 1.181, "highest_filled_state_shares": {"Si": 0.0, "O": 0.95, "Hf": 0.04, "Ce": 0.0, "Ga": 0.0}, "lowest_empty_state_shares": {"Si": 0.0, "O": 0.04, "Hf": 0.0, "Ce": 0.96, "Ga": 0.0}, "threshold_shift_V": -0.316, "largest_force_left_eV_per_angstrom": 0.506, "dopants": {"Ce": {"effective_coordination_number": 4.82, "oxygen_bond_angstrom": 2.243, "share_of_its_oxygens_on_Si": 0.47, "share_of_its_oxygens_on_Hf": 0.47}, "Ga": {"effective_coordination_number": 4.49, "oxygen_bond_angstrom": 1.884, "share_of_its_oxygens_on_Si": 0.35, "share_of_its_oxygens_on_Hf": 0.47}}, "Si_O_Si_bridges": 41, "oxygens_on_one_Si": 14, "O_O_bonds": 0}, "structure_from_the_learned_potentials": {"cell_angstrom": [10.5, 10.5, 29.0], "elements": "Si O Si O O O O O O Si O O Si O O O Si O O O Si O O O Si O O O O O Si O Si Si Si Si Si Si O O O O O Si Si O O O Si O O Si O Si Si O O Si O Si O O O O Si O O O O O Si O O O O Hf O O O O Hf O O Hf O Hf Hf O O O O O Hf O Hf O Hf O Hf Hf Hf O Hf O Hf O Hf O Hf O O Hf O O Hf O Hf O O O O O O Hf Hf Hf Hf O O O O Hf O O O O O O O O O Hf O O O O Ce O O Ga O O Ga Ga O Ce Ce O O O Ce Ga O O O O", "tags": "1101011001111011100000001111101011110001110010010010100110011011100100011222211212221212111121121112121222112221121122111211122112222222111122121111111111111111111111", "positions_angstrom": [[8.715, 1.396, 11.41], [5.081, 0.957, 12.271], [9.562, 9.841, 6.446], [6.574, 7.233, 12.729], [8.583, 8.67, 5.838], [9.906, 2.456, 11.548], [1.445, 3.556, 12.375], [3.155, 3.699, 8.001], [9.185, 4.072, 5.741], [2.874, 3.806, 15.834], [3.621, 0.349, 10.05], [1.197, 10.157, 9.527], [8.197, 7.86, 9.464], [2.905, 9.26, 7.734], [5.167, 6.09, 14.315], [5.808, 3.541, 9.663], [2.74, 9.659, 9.314], [1.441, 1.63, 7.437], [7.373, 2.01, 5.92], [2.531, 6.176, 7.451], [7.741, 3.559, 6.372], [5.068, 5.57, 7.731], [2.299, 7.861, 5.51], [6.284, 1.317, 8.192], [1.765, 2.247, 13.371], [1.273, 2.969, 9.737], [9.724, 8.45, 9.479], [3.734, 5.252, 9.904], [2.449, 1.098, 12.415], [8.574, 0.166, 7.463], [7.946, 8.035, 12.282], [7.752, 3.458, 8.028], [5.264, 7.612, 13.699], [6.904, 2.549, 9.058], [4.646, 4.069, 10.6], [3.765, 1.245, 11.409], [7.122, 0.737, 6.936], [2.515, 6.272, 5.833], [0.587, 4.054, 7.456], [7.296, 4.269, 19.598], [3.713, 2.812, 10.975], [0.811, 8.912, 11.777], [2.121, 0.061, 5.532], [1.067, 1.28, 5.868], [8.887, 5.623, 11.033], [4.037, 5.784, 5.356], [10.129, 0.573, 5.533], [2.627, 5.375, 15.361], [3.575, 5.255, 8.285], [0.416, 9.106, 6.958], [5.084, 4.727, 12.004], [7.108, 8.424, 6.537], [6.406, 0.926, 15.241], [5.492, 5.781, 6.17], [1.964, 9.177, 6.408], [7.516, 8.57, 10.783], [7.829, 4.633, 11.716], [1.657, 3.068, 8.173], [7.347, 8.009, 8.096], [0.477, 3.5, 11.034], [8.285, 6.251, 9.66], [6.373, 9.893, 6.377], [1.839, 6.227, 12.002], [10.296, 4.911, 10.711], [0.043, 9.496, 10.423], [0.985, 2.749, 5.159], [1.237, 5.369, 5.285], [3.07, 8.295, 10.089], [6.233, 7.219, 5.904], [6.572, 4.59, 5.844], [0.334, 4.105, 5.856], [9.109, 6.927, 12.005], [0.397, 6.711, 20.217], [2.214, 8.119, 22.021], [0.451, 3.186, 23.836], [3.962, 7.005, 22.308], [5.708, 5.599, 21.822], [2.454, 0.97, 17.825], [9.49, 10.109, 15.639], [7.467, 0.379, 23.773], [7.382, 8.033, 18.465], [3.958, 3.19, 23.834], [0.457, 0.376, 23.779], [3.956, 1.754, 22.309], [9.411, 1.327, 17.896], [0.462, 7.002, 22.314], [9.074, 5.09, 19.842], [7.454, 3.188, 23.832], [7.495, 1.545, 20.177], [5.71, 1.574, 17.826], [0.476, 1.049, 20.114], [1.451, 7.963, 14.482], [9.205, 4.338, 23.409], [7.425, 6.812, 20.235], [5.748, 0.557, 19.558], [2.201, 0.342, 21.824], [9.049, 0.339, 19.62], [0.39, 4.234, 19.532], [6.777, 5.012, 13.364], [2.204, 4.337, 23.409], [2.333, 0.233, 19.677], [5.706, 2.87, 22.014], [0.315, 7.629, 18.477], [3.955, 5.629, 23.775], [0.452, 1.752, 22.307], [3.969, 8.437, 23.836], [5.656, 5.408, 19.741], [1.619, 9.015, 18.975], [5.708, 4.339, 23.403], [7.462, 8.438, 23.834], [5.713, 8.122, 22.012], [8.78, 5.892, 16.213], [8.948, 6.352, 18.296], [9.206, 5.598, 21.828], [2.182, 5.198, 19.742], [3.98, 1.37, 20.246], [9.216, 9.59, 23.405], [9.216, 8.12, 22.021], [3.847, 6.843, 20.225], [6.478, 9.499, 17.206], [3.393, 8.147, 16.686], [0.467, 8.435, 23.842], [8.382, 5.556, 14.342], [7.466, 9.518, 15.477], [6.221, 2.834, 16.351], [7.458, 1.754, 22.303], [5.715, 9.587, 23.404], [6.281, 3.262, 14.203], [2.227, 6.475, 18.164], [5.71, 0.345, 21.822], [7.454, 5.631, 23.781], [7.462, 7.005, 22.308], [3.959, 0.379, 23.778], [2.204, 2.866, 22.024], [9.211, 0.345, 21.818], [2.199, 5.594, 21.826], [9.345, 9.006, 18.629], [7.773, 1.88, 10.207], [3.957, 4.348, 19.503], [5.605, 6.892, 18.317], [0.456, 5.627, 23.786], [2.214, 9.588, 23.41], [7.191, 9.599, 19.72], [9.205, 2.872, 22.016], [2.218, 10.466, 15.491], [4.226, 9.616, 18.887], [0.366, 9.614, 14.09], [4.373, 3.565, 16.356], [0.569, 1.599, 14.203], [2.399, 7.926, 11.697], [8.387, 8.973, 13.508], [0.205, 6.775, 16.538], [2.014, 7.011, 16.042], [3.832, 7.726, 18.548], [2.876, 3.048, 14.313], [4.016, 10.24, 16.547], [3.158, 5.336, 13.122], [1.58, 3.34, 16.633], [9.483, 0.02, 11.046], [3.87, 7.728, 12.874], [0.585, 1.38, 16.716], [6.314, 1.535, 13.463], [7.861, 7.624, 16.306], [5.643, 8.875, 14.596], [7.594, 4.243, 16.658], [7.949, 1.238, 12.785]]}, "structure_after_r2SCAN": {"cell_angstrom": [10.5, 10.5, 29.0], "elements": "Si O Si O O O O O O Si O O Si O O O Si O O O Si O O O Si O O O O O Si O Si Si Si Si Si Si O O O O O Si Si O O O Si O O Si O Si Si O O Si O Si O O O O Si O O O O O Si O O O O Hf O O O O Hf O O Hf O Hf Hf O O O O O Hf O Hf O Hf O Hf Hf Hf O Hf O Hf O Hf O Hf O O Hf O O Hf O Hf O O O O O O Hf Hf Hf Hf O O O O Hf O O O O O O O O O Hf O O O O Ce O O Ga O O Ga Ga O Ce Ce O O O Ce Ga O O O O", "tags": "1101011001111011100000001111101011110001110010010010100110011011100100011222211212221212111121121112121222112221121122111211122112222222111122121111111111111111111111", "positions_angstrom": [[8.691, 1.167, 11.346], [4.993, 0.748, 12.299], [9.562, 9.841, 6.446], [6.188, 6.955, 12.619], [8.583, 8.67, 5.838], [10.05, 2.011, 11.43], [1.314, 3.3, 12.48], [3.155, 3.699, 8.001], [9.185, 4.072, 5.741], [2.746, 3.167, 15.91], [3.588, 0.022, 10.116], [1.11, 9.911, 9.613], [8.088, 7.653, 9.476], [2.905, 9.26, 7.734], [4.801, 5.874, 14.322], [5.769, 3.455, 9.753], [2.659, 9.454, 9.32], [1.441, 1.63, 7.437], [7.373, 2.01, 5.92], [2.531, 6.176, 7.451], [7.741, 3.559, 6.372], [5.068, 5.57, 7.731], [2.299, 7.861, 5.51], [6.284, 1.317, 8.192], [1.631, 1.89, 13.367], [1.256, 3.044, 9.74], [9.64, 8.159, 9.522], [3.732, 5.16, 9.896], [2.351, 0.857, 12.339], [8.574, 0.166, 7.463], [7.585, 7.756, 12.259], [7.752, 3.458, 8.028], [4.92, 7.35, 13.62], [6.898, 2.542, 9.074], [4.483, 3.882, 10.613], [3.699, 1.019, 11.393], [7.122, 0.737, 6.936], [2.515, 6.272, 5.833], [0.587, 4.054, 7.456], [6.695, 3.731, 19.493], [3.653, 2.514, 10.777], [0.696, 8.54, 11.788], [2.121, 0.061, 5.532], [1.067, 1.28, 5.868], [8.602, 5.374, 11.114], [4.037, 5.784, 5.356], [10.129, 0.573, 5.533], [2.426, 4.737, 15.588], [3.575, 5.255, 8.285], [0.416, 9.106, 6.958], [4.678, 4.419, 12.114], [7.108, 8.424, 6.537], [6.478, 0.538, 15.22], [5.492, 5.781, 6.17], [1.964, 9.177, 6.408], [7.317, 8.336, 10.759], [7.497, 4.425, 11.785], [1.657, 3.068, 8.173], [7.347, 8.009, 8.096], [0.405, 3.301, 11.075], [8.105, 6.038, 9.705], [6.373, 9.893, 6.377], [1.782, 5.805, 11.706], [9.993, 4.603, 10.91], [-0.067, 9.218, 10.468], [0.985, 2.749, 5.159], [1.237, 5.369, 5.285], [2.946, 7.995, 9.907], [6.233, 7.219, 5.904], [6.572, 4.59, 5.844], [0.334, 4.105, 5.856], [8.809, 6.686, 12.096], [-0.15, 6.101, 20.222], [1.639, 7.487, 22.025], [-0.124, 2.554, 23.84], [3.388, 6.374, 22.311], [5.134, 4.967, 21.826], [1.877, 0.121, 17.695], [9.296, 9.51, 15.584], [6.892, -0.253, 23.776], [6.833, 7.452, 18.465], [3.384, 2.558, 23.838], [-0.118, -0.255, 23.782], [3.382, 1.123, 22.313], [8.886, 0.716, 17.771], [-0.112, 6.371, 22.318], [8.478, 4.54, 19.819], [6.88, 2.557, 23.836], [6.967, 1.012, 20.189], [5.32, 0.928, 17.767], [-0.046, 0.434, 20.063], [1.358, 6.852, 14.438], [8.63, 3.706, 23.413], [6.906, 6.228, 20.22], [5.227, 0.087, 19.589], [1.626, -0.29, 21.828], [8.532, -0.159, 19.54], [-0.215, 3.642, 19.505], [6.345, 4.689, 13.383], [1.63, 3.706, 23.413], [1.806, -0.347, 19.65], [5.132, 2.238, 22.018], [-0.17, 7.094, 18.534], [3.38, 4.998, 23.779], [-0.122, 1.12, 22.311], [3.394, 7.806, 23.84], [5.056, 4.847, 19.732], [1.379, 8.244, 19.141], [5.133, 3.708, 23.407], [6.888, 7.806, 23.838], [5.138, 7.49, 22.016], [8.422, 5.451, 16.222], [8.485, 5.863, 18.302], [8.631, 4.966, 21.832], [1.59, 4.565, 19.756], [3.382, 0.817, 20.216], [8.641, 8.959, 23.409], [8.641, 7.488, 22.024], [3.273, 6.231, 20.24], [5.843, 8.905, 17.042], [2.958, 7.549, 16.805], [-0.107, 7.803, 23.845], [7.914, 5.347, 14.372], [7.195, 9.06, 15.441], [6.094, 2.289, 16.404], [6.883, 1.122, 22.307], [5.141, 8.956, 23.408], [6.079, 2.915, 14.297], [1.638, 5.806, 18.164], [5.135, -0.286, 21.826], [6.879, 4.999, 23.785], [6.888, 6.374, 22.312], [3.384, -0.253, 23.781], [1.629, 2.234, 22.028], [8.636, -0.287, 21.821], [1.624, 4.962, 21.83], [8.925, 8.492, 18.707], [7.832, 1.834, 10.162], [3.384, 3.756, 19.514], [5.057, 6.402, 18.378], [-0.118, 4.995, 23.79], [1.639, 8.956, 23.413], [6.649, 9.103, 19.556], [8.63, 2.241, 22.019], [1.671, 9.551, 15.328], [3.82, 9.112, 18.885], [0.254, 8.74, 14.174], [4.251, 3.005, 16.444], [0.449, 1.232, 14.22], [2.267, 7.534, 11.464], [7.922, 8.68, 13.525], [-0.219, 6.409, 16.5], [1.67, 6.273, 16.245], [3.205, 7.264, 18.705], [2.777, 2.554, 14.359], [3.792, 9.508, 16.596], [2.69, 5.191, 13.354], [1.469, 2.576, 16.675], [9.294, -0.306, 11.03], [3.533, 7.561, 12.835], [0.142, 0.805, 16.529], [6.284, 1.255, 13.449], [7.477, 7.205, 16.389], [5.297, 8.596, 14.551], [7.485, 3.69, 16.679], [7.909, 1.138, 12.723]]}, "run_times": ["melt and quench of 2 cells with the learned potential PET-MAD, 64 runs (166 atoms): 2,570 to 5,156 s each on 4 vCPUs (AMD EPYC, Intel Xeon).", "r²SCAN relaxation, 128 runs (166 atoms): 388 to 4,850 s each on 16 vCPUs (AMD EPYC, Intel Xeon).", "HSE06 single point, 4 runs (166 atoms): 879 to 1,239 s each on 16 vCPUs (AMD EPYC, Intel Xeon)."]}